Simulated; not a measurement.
{"formula": "BaY2Te4", "space_group": "Pnma", "property": "relaxed structure and formation energy", "method": {"name": "r²SCAN+rVV10", "program": "dft", "known_error": "On compounds with a large volume per atom in our tests, it missed measured formation enthalpies by 0.06 eV per atom and volumes by 1.7% on average. Its competing phases and elements may have used any of our builds. Put on one zero, their energies agreed within 0.13 meV per atom in nine of ten, but about one magnetic run in fifty ended in another state."}, "notes": ["A learned potential took the relaxation's first steps, and DFT finished it. No distortion of lower symmetry was looked for, except any that an order of spins or orbitals brings, so the crystal may be unstable against one.", "The values with spin–orbit coupling rest on a further run, with no atom moved. All the others leave it out.", "The hull is built from a list of measured and predicted phases of these elements, in the same method. Most of those were relaxed by a learned potential and then loosely by DFT, which in a few left the potential's cell as it was.", "In our tests the cohesive energies of 22 transition metals missed by 0.4 eV per atom on average, and a compound carries its elements' errors in proportion.", "A label such as Y1 counts that element's sites, in the structure's order.", "The formation energy is relative to bcc Ba, hcp Y (ferromagnetic in r²SCAN+rVV10, unlike the real metal; the moments lower that metal by about 40 meV per Y atom) and trigonal Te.", "Our list of phases has no other structure of this formula, so none was compared.", "Without spin–orbit coupling, a narrow gap in r²SCAN+rVV10 of a compound of Sb, Te, Hg or Tl can be too wide as well as too narrow.", "With spin–orbit coupling a gap in r²SCAN+rVV10 is usually too narrow, so it needn't be nearer the real one than the gap without."], "caution": "Some of these results are doubtful; see the notes after them.", "values": {"formation_energy_eV_per_atom": -1.85, "energy_above_hull_meV_per_atom": 0, "cohesive_energy_eV_per_atom": 4.84, "band_gap_eV": 1.08, "gap_is_direct": true, "least_direct_gap_eV": 1.08, "density_g_per_cm3": 5.54, "volume_Å3_per_atom": 35.34, "magnetic_order": "none", "formation_energy_with_spin_orbit_eV_per_atom": -1.841, "band_gap_with_spin_orbit_eV": 0.88, "least_direct_gap_with_spin_orbit_eV": 0.88, "dimensions_of_bonding": 3, "is_polar": false, "nearest_neighbours_Å": {"Y–Te": 3.04, "Ba–Te": 3.53}, "neighbours": {"Ba": "8 Te at 3.53 to 3.72 Å", "Y1 and Y2": "6 Te at 3.04 to 3.12 Å [YTe₆ octahedron, angles 84 to 100°]", "Te1 and Te3": "3 Y at 3.04 to 3.08 Å and 2 Ba at 3.53 to 3.56 Å", "Te2": "3 Y (2 at 3.11 and 1 at 3.12 Å) and 2 Ba at 3.56 Å", "Te4": "3 Y (2 at 3.04 and 1 at 3.07 Å) and 2 Ba at 3.71 and 3.72 Å"}, "lowest_mixture_of_other_formulas": [{"formula": "Y2Te3", "space_group": "Fddd", "share_of_atoms": 0.714, "formation_energy_eV_per_atom": -1.685, "structure_is_from": "the Materials Project"}, {"formula": "BaTe", "space_group": "Fm-3m", "share_of_atoms": 0.286, "formation_energy_eV_per_atom": -2.114, "structure_is_from": "the Materials Project"}], "energy_above_that_mixture_meV_per_atom": -42}, "measured": ["Measured at an unlisted temperature: a = 13.646 Å, b = 4.443 Å and c = 16.141 Å (Journal of Alloys and Compounds 303, 432, 2000; COD 1521658). The relaxed volume is 1.1% larger. In the measured cell, the relaxed fractional coordinates put every atom within 0.01 Å of its measured place.", "Measured: volume 34.95 Å³/atom (diffraction)."], "structure": {"cell": {"a": 13.708, "b": 4.458, "c": 16.193}, "sites": [["Ba", "4c", 0.2385, 0.25, 0.1695], ["Y", "4c", 0.059, 0.25, 0.3906], ["Y", "4c", 0.0815, 0.25, 0.9036], ["Te", "4c", 0.0914, 0.25, 0.5765], ["Te", "4c", 0.2956, 0.25, 0.8387], ["Te", "4c", 0.3723, 0.25, 0.5292], ["Te", "4c", 0.4726, 0.25, 0.284]], "relaxed_in": "r²SCAN+rVV10", "before_relaxation": {"source": "a measured one from the Crystallography Open Database", "space_group": "Pnma", "cell": {"a": 13.646, "b": 4.443, "c": 16.141}, "sites": [["Ba", "4c", 0.2389, 0.25, 0.1691], ["Y", "4c", 0.0595, 0.25, 0.3906], ["Y", "4c", 0.0813, 0.25, 0.9035], ["Te", "4c", 0.0913, 0.25, 0.5766], ["Te", "4c", 0.2952, 0.25, 0.8384], ["Te", "4c", 0.3719, 0.25, 0.529], ["Te", "4c", 0.4729, 0.25, 0.2839]]}}, "notes_on_the_results": {"notes": ["Through its 8 Te, Ba shares faces with 2 Ba and 2 Y, edges with 5 Y, and corners with 2 Ba and 8 Y. Through its 6 Te, Y1 shares faces with 2 Ba, edges with 4 Y, and corners with 6 Ba and 4 Y (Y–Te–Y 121 to 133°). Through its 6 Te, Y2 shares edges with 5 Ba and 4 Y, and corners with 2 Ba and 4 Y (Y–Te–Y 121 to 133°).", "The relaxed crystal is itself among the listed phases, one from the Materials Project, and the Materials Project or the COD lists a sample in its space group.", "No moments survive from a start with parallel spins.", "The band gap is direct, at Γ.", "Its band edges weren't searched for again with spin–orbit coupling, so its gap with that may be too wide."]}, "run_times": {"relaxation_and_ground_state": ["r²SCAN+rVV10 single point (28 atoms, 12 k-points, spin-polarised): 28 s on 16 vCPUs (AMD EPYC).", "r²SCAN+rVV10 single point (28 atoms, 6 k-points): 20 s on 4 vCPUs (AMD EPYC).", "r²SCAN+rVV10 relaxation, 2 runs (28 atoms): 27 s (60 k-points, 2 steps) and 42 s (12 k-points, 6 steps) on 16 vCPUs (AMD EPYC).", "r²SCAN+rVV10 single point with band energies, 2 runs (28 atoms, 12 k-points): 13 s (bands at 7 k-points) and 57 s (bands at 76 k-points) on 16 vCPUs (AMD EPYC).", "r²SCAN+rVV10+SOC single point with band energies (28 atoms, 6 k-points, bands at 12 k-points): 1.7 min on 16 vCPUs (AMD EPYC).", "Together these used 74 vCPU-minutes."]}}